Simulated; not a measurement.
{"film": "amorphous InGaZnO₄ of low density (5.53 g/cm³)", "defect": "an oxygen vacancy", "method": "Plane-wave PAW DFT in VASP 6.6.1, with the potentials In_d, Ga_d_GW, Zn, O and H, at 450 eV, in a periodic amorphous cell of about 72 metal atoms, made self-consistent at the one k-point (¼, ¼, ¼). Each run begins with a rough one in PBEsol, which in a charged cell gives a BRMIX warning, as it starts from neutral atoms. Every run is a single point at a structure that r²SCAN relaxed in our DFT code, in a cell that a learned potential had quenched. A defect's structure is a minimum from a search about one site. It needn't be the lowest there, nor its charge the stable one. The cell has one defect for about 100 O, and a uniform background cancels any charge. Its O are matched to the perfect film's by the least movement, which also names any vacant site, and a distance from the defect is from the nearest of that site and its H. r²SCAN and LAK are meta-GGAs, and HSE06 is a screened hybrid. A shift is a core electron's binding energy, as XPS sees it, less its element's mean in the perfect cell. An initial-state shift has no hole, and is that of the depth of r²SCAN's 1s level, for the metals too. A shift with the hole comes from the cost in total energy of taking an electron from one atom's O 1s, In 3d, Ga 2p or Zn 2p shell and out of the cell, while the valence electrons relax, without spin, and the atoms and the other core electrons are held. That cost less the 1s level's depth is set against its mean over eight O, or two atoms of that metal, drawn at random from the perfect cell, and the difference is added to the initial-state shift. A defect's cell is aligned with the perfect one on the levels of the half of the atoms that lie furthest from the defect. The atoms described are any hydroxyl's O, the nearest metal to any H on metal and, where electrons are trapped, the nearby metal or pair of metals whose spheres gain most s electrons in r²SCAN. Beside an H, those must also match the metals that hold the electrons in our DFT code. If that leaves no O or no metal, the most changed one is added, which is that within 4 Å whose 1s level the defect moves most, up or down. In, Ga and Zn count as bonded to O within 2.65, 2.35 and 2.5 Å, and to H within 2.45, 2.2 and 2.25, and H to O within 1.3.", "film's_making": "The film is modelled by 8 cubic, periodic and stoichiometric cells of 168 atoms, with no surface and no hydrogen of their own. A learned potential cooled each from a melt, at 10 K/ps from 1,900 to 700 K, in a swollen box that it then released, which left it less dense, with wider voids. r²SCAN relaxed the cells to zero pressure, though a cube keeps a shear stress of about 1 GPa, and aged them: it put a vacancy (neutral, and +2) or a proton at each O, or a hydride beside each metal atom, relaxed, undid that and relaxed again, and kept any form that was over 0.04 eV lower with no O–O or metal–metal bond. A wider search can still find lower ones. A sputtered or ALD film isn't made so, and its structure may differ.", "known_errors": "An initial-state shift can have the wrong sign beside a defect: in our first 450 or so defects, r²SCAN's hole added 0.4 to 1.0 eV at a hydroxyl, and took 0.3 to 1.0 eV from a metal with trapped electrons, 0.2 ± 0.1 from a hydride's metal and 0.1 ± 0.2 from an O beside a vacancy. Beside a charged defect that was alone, with no free carriers, the shifts would be roughly 0.2 eV higher for each positive charge and lower for each negative one, which can be 100% of them, and that isn't added. The few drawn atoms leave the zero of the shifts with a hole unsure by about 0.04 eV, or 8% of a shift of 0.5 eV. In five defects' cells, a cutoff of 600 eV or four k-points moved r²SCAN's shifts by at most 0.01 eV, or 2% of their mean size. Between gases, such shifts were within about 5% of those of PySCF with all electrons, though each metal had only two or three gases. No larger cell was tried, and no second code has repeated a film.", "lab_check": "Against hydroxyls' measured O 1s shifts in eight crystalline hydroxides and oxyhydroxides, r²SCAN's were 14% (0.16 eV) off on average, mostly too small, which passes our bar of 25%. LAK's and HSE06's were 12% off. In amorphous InGaZnO₄, ZnGa₂O₄ and ZnAl₂O₄, seven separations of O 1s from a metal's line, less the same in that metal's own oxide, were 92% (0.23 eV) off in r²SCAN, which misses that bar, though the sources themselves scatter by 0.1 to 0.3 eV. The shifts of metal–metal bonds in GaSe and InSe had the right sign and were 33% too small, but are too few for a test. No shift at a vacancy or a hydride was checked.", "series": "XPS shifts: oxygen vacancies in amorphous InGaZnO₄ of low density (5.53 g/cm³)", "cell": {"name": "cell 6, site 156", "atoms_with_no_defect": "In24 Ga24 Zn24 O96", "side_Å": 13.27, "film's_density_g/cm³": 5.53}, "charge": "0", "metals_about_the_vacant_site_in_the_perfect_film": "In3Zn", "atoms_within_4_Å_of_the_defect_or_described_below,_by_their_numbers_in_this_cell,_xyz_in_Å": "the vacant site: 0.00 0.00 0.00; In 23: 0.83 1.02 -1.04; O 131: -1.21 1.51 -0.59; Zn 61: 1.14 -1.51 -0.74; In 22: -0.62 -1.70 1.70; O 133: -0.59 -2.49 -0.26; O 101: 1.61 1.97 0.79; In 5: -2.54 1.05 0.86; In 19: 0.46 1.51 2.45; O 94: 1.53 -2.27 1.14; O 107: -2.50 -0.88 1.52; O 117: 0.27 -0.43 3.05; O 142: -1.46 2.38 2.08; O 113: 3.05 1.01 -1.61; Zn 58: -1.59 2.32 -2.23; O 85: 0.36 2.31 -2.80; Ga 47: -2.05 -2.70 -1.35; Zn 56: 3.54 1.25 0.31; O 73: 1.86 -2.15 -2.47; O 162: -3.08 -1.31 -1.97; O 95: -0.67 -0.94 -3.78", "about_this_form": ["In r²SCAN this form's highest filled level lies 0.3 to 0.7 eV under the conduction edge. "], "atoms": [{"line": "O 1s of atom 142", "is": "the most changed O within 4 Å", "neighbours_(and_how_many_O_each_metal_has)": "Ga at 1.84 Å (4 O), In at 2.10 Å (4 O), In at 2.14 Å (4 O)", "from_the_defect_Å": 3.48, "in_the_perfect_film": "Ga at 1.86 Å (4 O), In at 2.10 Å (4 O), In at 2.14 Å (5 O)", "moved_from_there_Å": 0.17, "initial-state_shift_in_r²SCAN_eV": 0.47, "of_which_the_change_from_the_perfect_film_eV": 0.5, "shift_with_the_hole_eV": {"r²SCAN": 0.3, "LAK": 0.32, "HSE06": 0.39}}, {"line": "In 3d of atom 23", "is": "a metal with a share of the trapped electrons", "neighbours": "O at 2.14, 2.21, 2.23 and 2.29 Å; nearest metal Zn at 2.57 Å", "from_the_defect_Å": 1.68, "in_the_perfect_film": "O at 2.15, 2.15, 2.15, 2.19, 2.22 and 2.45 Å; nearest metal Zn at 2.92 Å", "moved_from_there_Å": 0.73, "s_electrons_gained_in_r²SCAN": 0.16, "initial-state_shift_in_r²SCAN_eV": -0.04, "of_which_the_change_from_the_perfect_film_eV": -0.16, "shift_with_the_hole_eV": {"r²SCAN": -0.62, "LAK": -0.62, "HSE06": -0.72}}, {"line": "Zn 2p of atom 61", "is": "a metal with a share of the trapped electrons", "neighbours": "O at 1.98, 2.05 and 2.07 Å; nearest metal In at 2.57 Å", "from_the_defect_Å": 2.03, "in_the_perfect_film": "O at 1.94, 1.98, 2.05 and 2.07 Å; nearest metal Zn at 2.83 Å", "moved_from_there_Å": 0.1, "s_electrons_gained_in_r²SCAN": 0.08, "initial-state_shift_in_r²SCAN_eV": 0.8, "of_which_the_change_from_the_perfect_film_eV": 0.27, "shift_with_the_hole_eV": {"r²SCAN": 0.07, "LAK": 0.03, "HSE06": -0.02}}], "other_atoms_within_4_Å": {"columns": "the atom (and its neighbours), its distance from the defect in Å, its initial-state shift in r²SCAN, and the change in that from the perfect film, in eV", "rows": ["O 131 (In2Zn) 2.02 -0.53 -0.32", "In 22 (5 O, was 6 O) 2.49 0.00 0.37", "O 133 (InGaZn2) 2.57 0.12 0.19", "O 101 (In3Zn) 2.66 0.31 0.06", "In 5 (4 O, was 5 O) 2.88 0.10 0.02", "In 19 (4 O) 2.92 0.25 0.28", "O 94 (InGaZn2) 2.97 0.24 0.24", "O 107 (In2Zn) 3.06 -0.18 0.29", "O 117 (In2Zn) 3.09 0.11 0.30", "O 113 (In2Zn2) 3.59 -0.07 -0.44", "Zn 58 (4 O) 3.59 -0.29 -0.23", "O 85 (In3Zn) 3.64 0.10 -0.15", "Ga 47 (4 O) 3.65 0.21 -0.04", "Zn 56 (4 O) 3.76 0.09 -0.13", "O 73 (InGaZn2) 3.77 0.29 -0.28", "O 162 (InGa2) 3.88 0.66 -0.09", "O 95 (In2Ga) 3.95 0.07 -0.20"]}, "initial-state_shifts_in_r²SCAN_of_the_cell's_95_O": {"mean_change_from_the_perfect_film_of_the_12_within_4_Å_eV": 0.01, "greatest_eV": {"here": 0.81, "at_the_same_sites_in_the_perfect_film": 0.86}, "number_over_+0.8_eV": {"here": 1, "at_the_same_sites_in_the_perfect_film": 1}}, "mean_seconds_for_one_hole_on_16_vCPUs,_with_the_last_two_starting_from_r²SCAN's_orbitals": {"the start in PBEsol": 282, "r²SCAN": 447, "LAK": 522, "HSE06": 2562}, "run_times": ["r²SCAN ground state, with core levels and field gradients, in VASP, 2 runs (167 to 168 atoms): 636 to 847 s each on 16 vCPUs (AMD EPYC, Intel Xeon).", "single points with a core hole in r²SCAN, then LAK, then HSE06, in VASP, 3 runs (167 atoms): 3,198 to 4,499 s each on 16 vCPUs (AMD EPYC, Intel Xeon).", "LAK ground state, with core levels and field gradients, in VASP (167 atoms): 1,070 s on 16 vCPUs (AMD EPYC).", "HSE06 ground state, with core levels and field gradients, in VASP (167 atoms): 3,713 s on 16 vCPUs (AMD EPYC)."]}